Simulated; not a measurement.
{"formula": "Fr5PaSe5", "space_group": "C2/m", "property": "relaxed structure and formation energy", "method": {"name": "r²SCAN+rVV10", "program": "dft", "known_error": "On compounds of Pa to Cm in our tests, with or without rVV10, it missed over 50 measured formation enthalpies by 0.07 to 0.08 eV per atom and 147 volumes by 2.2% on average."}, "notes": ["The values with spin–orbit coupling rest on a further run, with no atom moved. All the others leave it out. With Pa to Cm we haven't tested the coupling's effect on the formation energy against measurement, and it can differ much between functionals and between programs.", "The hull is built from a list of measured and predicted phases of these elements, in the same method. Most of those were relaxed by a learned potential and then loosely by DFT, which in a few left the potential's cell as it was.", "A label such as Fr1 counts that element's sites, in the structure's order.", "Our list of phases has no other structure of this formula, so none was compared.", "Nearly all the compounds of Fr from which the hull is built are copies of like elements' compounds, so a missing competing phase is likelier than usual.", "Few compounds of Pa have been made, so a missing competing phase is likelier than usual.", "Francium and protactinium have no stable isotopes, so this crystal is radioactive.", "The gap in r²SCAN+rVV10 is typically 20 to 30% too narrow, by our tests.", "With spin–orbit coupling a gap in r²SCAN+rVV10 is usually too narrow, so it needn't be nearer the real one than the gap without."], "caution": "Some of these results are doubtful; see the notes after them.", "structure": {"cell": {"a": 17.523, "b": 6.084, "c": 9.647, "beta": 116.92}, "sites": [["Fr", "2a", 0, 0, 0], ["Fr", "4i", 0.2853, 0, 0.2291], ["Fr", "4i", 0.3566, 0, 0.7206], ["Pa", "2c", 0, 0, 0.5], ["Se", "2d", 0, 0.5, 0.5], ["Se", "4i", 0.1362, 0, 0.4289], ["Se", "4i", 0.1213, 0, 0.8064]], "relaxed_in": "r²SCAN+rVV10", "before_relaxation": {"source": "a guess, made by putting other elements into another crystal's structure, with its cell estimated from like compounds, by learned potentials and a fit to DFT's volumes", "space_group": "C2/m", "cell": {"a": 16.758, "b": 6.614, "c": 9.859, "beta": 110.84}, "sites": [["Fr", "2a", 0, 0, 0], ["Fr", "4i", 0.3005, 0, 0.2016], ["Fr", "4i", 0.3316, 0, 0.6779], ["Pa", "2c", 0, 0, 0.5], ["Se", "2d", 0, 0.5, 0.5], ["Se", "4i", 0.1271, 0, 0.38], ["Se", "4i", 0.1283, 0, 0.777]]}}, "values": {"formation_energy_eV_per_atom": -1.383, "energy_above_hull_meV_per_atom": 26, "band_gap_eV": 1.61, "gap_is_direct": true, "least_direct_gap_eV": 1.61, "density_g_per_cm3": 6.3, "volume_Å3_per_atom": 41.68, "magnetic_order": "none", "formation_energy_with_spin_orbit_eV_per_atom": -1.396, "band_gap_with_spin_orbit_eV": 1.38, "least_direct_gap_with_spin_orbit_eV": 1.38, "dimensions_of_bonding": 3, "is_polar": false, "nearest_neighbours_Å": {"Pa–Se": 2.75, "Fr–Se": 3.39}, "neighbours": {"Fr1 and Fr3": "4 Se at 3.39 to 3.96 Å [FrSe₄, with angles of 67 to 180°; more Se from 4.56 Å]", "Fr2": "7 Se at 3.48 to 4.23 Å and 2 Fr at 4.09 Å", "Pa": "6 Se (2 at 2.75, 2 at 2.76 and 2 at 3.04 Å) [PaSe₆ octahedron, uneven bonds, angles 86 to 94°]", "Se1": "2 Pa at 3.04 Å (180° apart) and 4 Fr (2 at 3.48 and 2 at 3.96 Å)", "Se2": "1 Pa at 2.76 Å and 7 Fr at 3.39 to 4.23 Å", "Se3": "1 Pa at 2.75 Å and 4 Fr (1 at 3.41, 2 at 3.54 and 1 at 3.78 Å)"}, "lowest_mixture_of_other_formulas": [{"formula": "Fr3PaSe4", "space_group": "Cmmm", "share_of_atoms": 0.727, "formation_energy_eV_per_atom": -1.475, "structure_is_by_analogy": true}, {"formula": "Fr2Se", "space_group": "Pnma", "share_of_atoms": 0.273, "formation_energy_eV_per_atom": -1.234, "structure_is_by_analogy": true}], "energy_above_that_mixture_meV_per_atom": 26}, "notes_on_the_results": {"notes": ["DFT reaches this structure both by itself and after a learned potential has taken the relaxation's first steps. No distortion of lower symmetry was looked for, except any that an order of spins or orbitals brings, so the crystal may be unstable against one.", "The crystal's relaxation moved far from the starting structure.", "Through its 6 Se, Pa shares corners with 2 Pa (Pa–Se–Pa 180°). That count leaves out Fr.", "The formation energy is relative to bcc Fr (a calculated form, as the solid has never been made), tetragonal Pa and trigonal Se.", "No moments survive from a start with parallel spins.", "The band gap is direct, at the zone-boundary point k = (0.5, 0.5, −0.5). Here k is in the reciprocal axes of the conventional cell."]}, "run_times": {"relaxation_and_ground_state": ["The learned potential PET-MAD, first guess at the structure, which DFT may not use (11 atoms): 12 s on 4 vCPUs (Intel Xeon).", "r²SCAN+rVV10 single point, 3 runs (11 atoms): from 90 s (16 k-points) to 2.3 min (24 k-points, spin-polarised) on 4 vCPUs (Intel Xeon), summing to 5.9 min.", "r²SCAN+rVV10 relaxation, 4 runs (11 atoms): from 40 s (16 k-points, 2 steps) to 2.3 min (24 k-points, 11 steps) on 16 vCPUs (Intel Xeon), summing to 5.8 min.", "r²SCAN+rVV10 single point with band energies, 2 runs (11 atoms, 24 k-points): 26 s (bands at 24 k-points) and 33 s (bands at 64 k-points) on 16 vCPUs.", "r²SCAN+rVV10+SOC single point with band energies, 2 runs (11 atoms, 16 k-points): 2.9 min (bands at 10 k-points) and 22 min (with a search for the band edges over many further k-points) on 16 vCPUs (Intel Xeon).", "Together these used 8.8 vCPU-hours."]}}